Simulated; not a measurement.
{"formula": "ZnSiF6", "space_group": "R-3", "property": "lattice thermal conductivity", "of": {"temperature_K": 300}, "method": {"name": "the phonons' Boltzmann equation with three-phonon, four-phonon and isotope scattering, and wave-like tunnelling between branches, on forces from r²SCAN", "program": "The DFT code, phono3py 4.13 and FourPhonon 1.3, with our own scripts for the force constants", "known_error": "In our test of r²SCAN near 300 K on 44 crystals that are bonded in three dimensions, it lay typically 13% above single crystals' measured values and 50% above polycrystals', and one in ten was off by a factor of 2."}, "notes": ["The crystal is taken as perfectly ordered, and any mixing of its elements on one kind of site, as in a solid solution, would usually lower the conductivity, and greatly if their masses differ widely.", "The conductivity is a mean over directions, for the perfect lattice as it is at 0 K, whether or not that survives to this temperature.", "The force constants were fitted to the forces in 170 randomly displaced supercells, with Born charges found by perturbation theory with r²SCAN.", "The strongest bonds set the cubic forces' share, which says little of a loosely held atom.", "The carriers' medians are weighted by the heat that each mode carries, and that of the free path needn't be the product of the other two. These medians follow whichever modes still carry the heat, so more scattering can raise them.", "Branches are counted from the lowest at each wavevector.", "The phonons' mesh has 1,089 wavevectors, and a listed mode's share of the heat is that of all its equivalent wavevectors together. The modes nearest Γ also stand for the longer waves that the mesh misses, so their shares, and those of the lowest frequencies, depend on the mesh.", "Tunnelling between branches is in the conductivity, and is left out of the shares of the heat and of the medians.", "Wavevectors q are in the reciprocal axes of the conventional cell.", "The remaining notes are on the crystal's structure and ground state.", "The gap of a halide in r²SCAN is typically 25 to 35% too narrow, by our tests."], "structure": {"cell": {"a": 4.873, "c": 12.89}, "sites": [["Zn", "3a", 0, 0, 0], ["Si", "3b", 0, 0, 0.5], ["F", "18f", 0.0342, 0.4015, 0.2424]], "relaxed_in": "r²SCAN", "starting_structure": "a calculated one, made by putting other elements into a structure from the Materials Project or the Crystallography Open Database and relaxing it with the learned potential PET-OMat"}, "values": {"conductivity_W_per_m_K": 4.9, "conductivity_by_axis_W_per_m_K": {"a": 4.4, "b": 4.4, "c": 6.1}, "isotopically_pure_conductivity_W_per_m_K": 5.0, "conductivity_in_100_nm_grains_W_per_m_K": 3.7, "conductivity_by_axis_within_one_100_nm_grain_W_per_m_K": {"a": 3.4, "b": 3.4, "c": 4.5}, "frequency_below_which_heat_is_carried_in_100_nm_grains_cm-1": {"50%": 74, "90%": 230}, "percent_of_heat_by_the_lowest_three_branches_in_100_nm_grains": 81, "lattice_thermal_diffusivity_mm2_per_s": 1.7, "isochoric_heat_capacity_MJ_per_m3_K": 2.84, "heat_carriers": {"median_free_path_nm": 22, "median_speed_km_per_s": 3.3, "median_lifetime_ps": 6.2, "percent_of_heat_capacity_that_carries_half_the_heat": 1.2}, "frequency_below_which_heat_is_carried_cm-1": {"50%": 60, "90%": 168}, "percent_of_heat_by_frequency_cm-1": {"0 to 50": 36, "50 to 100": 47, "100 to 150": 6, "150 to 200": 4, "200 to 250": 1, "250 to 300": 0, "300 to 350": 0, "350 to 400": 1, "400 to 450": 0, "450 to 500": 1, "over 500": 5}, "percent_of_heat_by_branch": {"1": 40, "2": 31, "3": 15, "4": 1, "5": 2, "6": 3, "7 to 24": 8}, "modes_that_carry_the_most_heat": [{"branch": 1, "at": "q = (1/11, 0, 0)", "equivalent_wavevectors": 6, "frequency_cm-1": 21, "speed_km_per_s": 4.1, "lifetime_ps": 44, "percent_of_heat": 6.4}, {"branch": 2, "at": "q = (1/11, 0, 0)", "equivalent_wavevectors": 6, "frequency_cm-1": 26, "speed_km_per_s": 5.0, "lifetime_ps": 23, "percent_of_heat": 5.0}, {"branch": 3, "at": "q = (1/11, 0, 0)", "equivalent_wavevectors": 6, "frequency_cm-1": 35, "speed_km_per_s": 5.7, "lifetime_ps": 10, "percent_of_heat": 2.8}, {"branch": 3, "at": "q = (0, 0, 1/3)", "equivalent_wavevectors": 2, "frequency_cm-1": 47, "speed_km_per_s": 5.3, "lifetime_ps": 24, "percent_of_heat": 2.8}, {"branch": 2, "at": "q = (0, 1/11, 1/3)", "equivalent_wavevectors": 6, "frequency_cm-1": 35, "speed_km_per_s": 4.1, "lifetime_ps": 18, "percent_of_heat": 2.6}, {"branch": 1, "at": "q = (0, 1/11, 1/3)", "equivalent_wavevectors": 6, "frequency_cm-1": 28, "speed_km_per_s": 2.7, "lifetime_ps": 29, "percent_of_heat": 2.0}, {"branch": 1, "at": "q = (1/11, 0, 1/3)", "equivalent_wavevectors": 6, "frequency_cm-1": 27, "speed_km_per_s": 2.4, "lifetime_ps": 37, "percent_of_heat": 1.9}, {"branch": 1, "at": "q = (1/11, 1/11, 0)", "equivalent_wavevectors": 6, "frequency_cm-1": 31, "speed_km_per_s": 2.8, "lifetime_ps": 28, "percent_of_heat": 1.6}], "heat_capacity_weighted_anharmonic_linewidth_percent_of_frequency": 2.7, "cubic_forces_at_classical_thermal_displacements_percent_of_harmonic": 14, "four_phonon_percent_of_heat_carrying_phonons_scattering": 12, "tunnelling_percent_of_conductivity": 5}, "ground_state": {"method": "r²SCAN", "program": "dft", "energy_above_hull_meV_per_atom": 0, "magnetic_order": "none"}, "notes_on_the_results": {"notes": ["The conductivity would be 13% higher without four-phonon scattering, and 1% higher in the relaxation-time approximation.", "Our own correction for the longest sound waves, which phono3py's mesh samples poorly, gives 11% of the conductivity.", "The grains' walls are taken to scatter every phonon. The conductivity in grains includes 0.27 W/(m K) of tunnelling, which was calculated again with the walls' scattering added to the modes' widths. The values by axis within one grain include tunnelling.", "Tunnelling isn't calculated again for the mean values without four-phonon scattering and with one isotope of each element, but is held at 0.27 W/(m K).", "By the fitted force constants, the lowest optical mode at Γ is 131 cm⁻¹, with 100% of its kinetic energy on F; and the lowest mode of the waves that double the cell, at q = (0, 1/2, 1), is 79 cm⁻¹, moving the atoms mostly perpendicular to c, with 45% of its kinetic energy on F, 41% on Zn and 14% on Si. A mode can be low because its atoms are heavy, so these shares needn't show which atom is held most loosely.", "A separate calculation of its harmonic spectrum, by frozen waves, found no imaginary mode at its own wavevectors."]}, "run_times": {"this_property": ["Drawing of randomly displaced supercells: 1 s on 4 vCPUs (Intel Xeon).", "r²SCAN single point, 174 runs: from 6 s (24 atoms, 12 k-points) to 18 s (40 atoms, 12 k-points) on 4 vCPUs (AMD EPYC), summing to 33 min.", "r²SCAN DFPT permittivity and Born charges with their ground state (8 atoms, 100 k-points, further k-points of its own for the field's response): 10 s on 4 vCPUs (AMD EPYC).", "phono3py and FourPhonon, phonon Boltzmann transport with three-phonon scattering and randomly sampled four-phonon processes, after a fit of force constants to given forces (8 atoms, 1,089 three-phonon q-points): 2.6 min on 16 vCPUs (Intel Xeon).", "Together these used 2.9 vCPU-hours."]}}